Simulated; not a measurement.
{"formula": "FeCo6Pt", "space_group": "C2/m", "property": "magnetic ground state among collinear orders", "method": {"name": "r²SCAN", "program": "dft", "known_error": "On metals of V to Ni other than oxides and halides in our tests, it told rightly whether a magnet has a net moment or is an antiferromagnet in 82 of 96, made strong magnets' net moments 14% too large on average, and gave moments to 13 of 22 that have no magnetic order. Its competing phases and elements may have used any of our builds. Put on one zero, their energies agreed within 0.13 meV per atom in nine of ten, but about one magnetic run in fifty ended in another state."}, "notes": ["The moments are spins alone, and a site's is that within a sphere whose radius is about 0.4 of its atom's shortest bond.", "A label such as Co1 counts that element's sites, in the structure's order.", "The values with spin–orbit coupling rest on a further run, with no atom moved and the spins started along c. All the others leave it out.", "Moments that are too large can reverse the polarisation's sign, as they do in iron.", "r²SCAN puts the magnetic metals Cr, Fe and Co too low in energy beside many of their compounds, so one that has been made can seem unstable, most of all where that element is among its competing phases.", "In our tests r²SCAN made most magnetic metals' net moments too large, a few by over half. A weak moment can be several times too large, and even a large one may not be real."], "caution": "Some of these results are doubtful; see the notes after them.", "structure": {"cell": {"a": 8.055, "b": 3.575, "c": 7.235, "beta": 116.72}, "sites": [["Fe", "2a", 0, 0, 0], ["Co", "4i", 0.2437, 0, 0.3644], ["Co", "4i", 0.2531, 0, 0.8781], ["Co", "4i", 0.4958, 0, 0.2413], ["Pt", "2c", 0, 0, 0.5]], "relaxed_in": "r²SCAN", "starting_structure": "a calculated one from the Alexandria database"}, "values": {"magnetic_order": "ferromagnetic", "kind_of_order_is_decided_in_this_method": true, "net_moment_μB_per_formula_unit": 14.55, "magnetisation_T": 1.82, "site_moments_μB": {"Fe": 2.94, "Co1": 2.04, "Co2": 1.98, "Co3": 1.98, "Pt": 0.41}, "spin_polarisation_at_fermi_level_percent": -67, "with_spin_orbit": {"sizes_of_spin_moments_μB": {"Fe": 2.93, "Co": 1.98, "Pt": 0.4}, "net_spin_moment_μB_per_formula_unit": 14.42}, "without_it_on_the_same_k_points": {"sizes_of_spin_moments_μB": {"Fe": 2.93, "Co": 1.99, "Pt": 0.4}, "net_spin_moment_μB_per_formula_unit": 14.45}, "list_of_orders": [{"order": "parallel spins", "energy_meV_per_magnetic_atom": 0}, {"order": "spins opposed in none of the Co2–Co3 pairs at 2.47 Å, none of the Co1–Fe pairs at 2.48 Å, none of the Co3–Fe pairs at 2.51 Å, none of the Co2–Co2 pairs at 2.53 Å and all of the Co1–Co1 pairs at 2.62 Å", "energy_meV_per_magnetic_atom": 62}, {"order": "spins opposed in none of the Co2–Co3 pairs at 2.47 Å, none of the Co1–Fe pairs at 2.48 Å, none of the Co3–Fe pairs at 2.51 Å, all of the Co2–Co2 pairs at 2.53 Å and none of the Co1–Co1 pairs at 2.62 Å", "energy_meV_per_magnetic_atom": 160}, {"order": "Co opposed to Fe (spins opposed in none of the Co2–Co3 pairs at 2.47 Å, all of the Co1–Fe pairs at 2.48 Å, all of the Co3–Fe pairs at 2.51 Å, none of the Co2–Co2 pairs at 2.53 Å and none of the Co1–Co1 pairs at 2.62 Å)", "energy_meV_per_magnetic_atom": 185}, {"order": "spins opposed in all of the Co2–Co3 pairs at 2.47 Å, none of the Co1–Fe pairs at 2.48 Å, none of the Co3–Fe pairs at 2.51 Å, none of the Co2–Co2 pairs at 2.53 Å and none of the Co1–Co1 pairs at 2.62 Å", "energy_meV_per_magnetic_atom": 233}]}, "ground_state": {"method": "r²SCAN", "program": "dft", "energy_above_hull_meV_per_atom": 91}, "notes_on_the_results": {"notes": ["By their coarse meshes of k-points, the list's energies can be several meV off.", "The polarisation is averaged over about 0.1 eV, and is negative since it favours the minority spin.", "This is the lowest state found from 37 collinear starts. The list's distances and energies, per Fe or Co atom, are from rougher runs with fewer k-points, on the structure relaxed from parallel spins. With the two compared states relaxed and with the full k-points, the best other state lies 53 meV per Fe or Co atom higher. The list leaves out further states, from +191 up."]}}